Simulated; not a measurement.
{"formula": "Pd2Ga3", "space_group": "P-3m1", "property": "electric field gradients and quadrupole couplings", "method": {"name": "r²SCAN", "program": "our DFT code", "known_error": "In our tests on 74 crystals, 83 quadrupole couplings of various elements lay typically 10% from the measured ones, and within 25% four times in five, though small ones can be far off."}, "notes": ["The gradients are for atoms at rest. Vzz is the tensor's principal value of largest size. A coupling is the size of eQVzz/h, for the isotope's tabulated quadrupole moment Q (Stone, IAEA, INDC(NDS)-0833, 2021). A site's number counts its element's sites in the structure's order.", "The gradient at Pd is what is left of large parts that cancel. In our repeats of gradients over 0.3 × 10²¹ V/m² that passed our other checks, our DFT code's and VASP's sizes differed by over a quarter at 3 of 36 sites of Pd and 12 of 55 of Pt."], "caution": "Some of these results are doubtful; see the notes after them.", "structure": {"cell": {"a": 4.254, "c": 5.174}, "sites": [["Pd", "2d", "1/3", "2/3", 0.1513], ["Ga", "1a", 0, 0, 0], ["Ga", "2d", "1/3", "2/3", 0.6387]], "relaxed_in": "r²SCAN", "starting_structure": "a calculated one from the Alexandria database"}, "values": {"sites": {"Pd": {"Vzz_1e21_V_per_m2": -1.91, "asymmetry": 0.0, "isotope": "105Pd", "quadrupole_coupling_size_MHz": 30.4, "highest_NQR_line_MHz": 9.13}, "Ga1": {"Vzz_1e21_V_per_m2": 13.0, "asymmetry": 0.0, "Vzz_axis": "along c", "isotope": "69Ga", "quadrupole_coupling_size_MHz": 53.7, "highest_NQR_line_MHz": 26.8}, "Ga2": {"Vzz_1e21_V_per_m2": -7.71, "asymmetry": 0.0, "Vzz_axis": "along c (towards a neighbouring Pd)", "isotope": "69Ga", "quadrupole_coupling_size_MHz": 31.9, "highest_NQR_line_MHz": 15.9}}}, "ground_state": {"method": "r²SCAN", "program": "our DFT code", "energy_above_hull_meV_per_atom": 0, "magnetic_order": "none"}, "notes_on_the_results": {"notes": ["By Löwdin's projections, Ga1's p orbital along the axis of Vzz holds 0.49 electrons, and the two across it 0.79 each on average; Ga2's p orbital along the axis of Vzz holds 0.81 electrons, and the two across it 0.64 each on average. These counts move charge from anions to cations, so they compare only between sites with like neighbours, and to about 0.03 electron. In our tests such counts followed large changes of a gradient, but not always those of about 10%.", "At Pd, a coarser mesh of k-points may change the gradient by up to a quarter, or by 0.04 × 10²¹ V/m² where it is small."]}, "run_times": {"this_property": ["Our DFT code, r²SCAN single point with electric field gradients (5 atoms, 5,808 k-points): 10 s on 16 vCPUs (AMD EPYC).", "Our DFT code, r²SCAN single point with electric field gradients (5 atoms, 2,304 k-points): 17 s on 4 vCPUs (AMD EPYC).", "Our DFT code, r²SCAN single point (5 atoms, 1,152 k-points): 14 s on 4 vCPUs (AMD EPYC).", "Together these used 4.7 vCPU-minutes."]}}